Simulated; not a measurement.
{"formula": "MgPd2Ga", "space_group": "Cmcm", "property": "orbital make-up of the electronic states", "method": {"name": "r²SCAN, with Löwdin's projections of the states", "program": "our DFT code", "known_error": "In our tests on 61 crystals, our DFT code and VASP agreed within 0.05 eV on a centre and 1 point on a share nine times in ten, but another choice of orbitals often changes a share by 10 to 60% of itself, and typically moves a centre by 0.1 eV, or by 0.3 for an early metal's d and 0.7 for a metal's p."}, "notes": ["Our DFT code projects the states on free atoms' orbitals, made orthogonal by Löwdin's method, and our own script averages over energy, so counts and shares are approximate.", "A shell's centre is the mean energy of the middle 80% of its filled states, over all its element's atoms, and its marks are the means around their 10% and 90% points. Its count includes its share of the bonds, so a formally empty shell has one too.", "Energies are from the Fermi level, and states are counted down to −12 eV, or −17 for Ga 4s and Ga 4p. A shell may have gaps between its marks, so its centre is a mean and needn't be a level. Weight in a distant band can pull a mark far out, and the centre too.", "Densities of states are of both spins, and are converged to about 5%, except beside narrow peaks and in dips. Those at the Fermi level are averaged over about 0.1 eV, so beside a steep edge they take in its tail.", "The rest of the states lies in shells that aren't named, such as most elements' outer s, or in no orbital, as between the atoms. Most metals' empty p shells aren't projected on, so their neighbours' counts and shares take in part of that weight."], "values": {"filled_shells": {"Pd 4d": {"electrons_per_atom": 9.5, "centre_eV": -3.51, "lower_mark_eV": -5.0, "upper_mark_eV": -2.1}, "Ga 4s": {"electrons_per_atom": 1.2, "centre_eV": -7.25, "lower_mark_eV": -9.2, "upper_mark_eV": -2.1}, "Ga 4p": {"electrons_per_atom": 2.5, "centre_eV": -3.64, "lower_mark_eV": -6.5, "upper_mark_eV": -0.5}}, "states_at_the_fermi_level_per_eV_per_atom": 0.35, "mean_states_per_eV_per_atom_in_ranges_from_the_fermi_level": {"−1.5 to 0 eV": 0.3, "−0.3 to 0 eV": 0.37, "0 to 0.3 eV": 0.35, "0 to 1.5 eV": 0.28}, "shares_at_the_fermi_level_percent": {"Pd 4d": 34, "Ga 4p": 34, "Ga 4s": 6, "the rest": 25}, "states_at_the_fermi_level_per_eV_per_atom_of_its_element": {"Pd 4d": 0.24, "Ga 4s": 0.091, "Ga 4p": 0.48}}, "structure": {"cell": {"a": 6.185, "b": 8.798, "c": 4.399}, "sites": [["Mg", "4c", 0, 0.1252, 0.25], ["Pd", "8g", 0.2373, 0.3807, 0.25], ["Ga", "4c", 0, 0.638, 0.25]], "relaxed_in": "r²SCAN", "starting_structure": "a calculated one from the Alexandria database"}, "ground_state": {"method": "r²SCAN", "program": "our DFT code", "energy_above_hull_meV_per_atom": 6, "magnetic_order": "none"}, "notes_on_the_results": {"notes": ["Within 1.5 eV of the Fermi level the density of states, per eV and atom and averaged over about 0.1 eV, is highest (0.54) at −0.55 eV. It stays above half of that from −0.83 to +0.58 eV. Within 1.5 eV of the Fermi level it is lowest (0.12) at −1.25 eV.", "The remaining notes are on the crystal's structure and ground state.", "The crystal lies 6 meV per atom above another structure of this formula, one from the Materials Project in space group Fm-3m."]}, "run_times": {"this_property": ["Our DFT code, r²SCAN single point with density of states (8 atoms, 392 k-points, 2,535-point k-mesh for the density of states): 22 s on 16 vCPUs (Intel Xeon)."]}}